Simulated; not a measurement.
{"material": "amorphous Hf₄₈Al₂₈Si₂₄ oxide", "family": "amorphous high-κ oxides", "design": {"base": "Hf", "second": "Si", "second_percent": 24, "third": "Al", "third_percent": 28, "fourth": null, "fourth_percent": 0, "nitrogen": 0}, "nominal_atomic_percent": {"Al": 9.79, "Hf": 16.78, "O": 65.03, "Si": 8.39}, "method": "One cell of this glass, which learned potentials quenched from the melt and DFT then relaxed. One cell's values scatter about the glass's. Springs kept the hot anions from pairing. So fast a quench leaves more disorder than a real glass has, and the composition may really crystallise or unmix. VASP then calculated the cells in r²SCAN+rVV10 at one k-point, without spin. A cell counts as relaxed if no force is over 0.15 eV/Å. A learned potential proposes how the ions follow a strain or a field, and directions in which it slides are pinned. That can leave one cell's modulus a fifth too high. The moduli are Voigt's averages, an upper bound. Neighbours are counted within 1.32 times the cation's usual distance to its three nearest anions, and their means are over the cations. The mean bond length averages each kind of bond's median. The formation energy is from the elements' crystals and molecules, whose runs had their own cutoff and k-meshes, with no correction. The electrons' responses are plain r²SCAN's. The spectrum is of independent electrons on a finer mesh, with the empty bands raised by HSE06's shift. Tauc's line is fitted where α is 30,000 to 200,000 per cm, and no gap is given where it ends well below the cells' lowest transitions. The index is at 633 nm, from ε∞ in a finite field, with that spectrum's dispersion.", "check_against_measurements": {"summary": "Against measurements on dense films and bulk glasses of oxides and oxynitrides, this method's mean error, and its root-mean-square error in a change, were: density 1% low and 5% (45 cases); Young's modulus 18% low and 21% (29 cases); index 1% high and 3% (34 cases); dielectric constant κ 3% low and 37% (76 cases); Tauc gap 13% low and 23% (31 cases, and 1 with no value). Over amorphous materials of all sorts, they were 1% high and 2% for 50 bond lengths, and 1% high and 13% for 53 coordination numbers. No formation energy or thermal conductivity was compared.", "properties": {"density": {"bar": "met", "least_change_taken_as_resolved": "12%"}, "Young's modulus": {"bar": "missed, with an error in a change of 21% (23% among films), against a bar of 11% and 64% for predicting no change", "least_change_taken_as_resolved": "26%"}, "refractive index": {"bar": "missed, with an error in a change of 4.1% among films, against a bar of 3.5% and 19% for predicting no change", "least_change_taken_as_resolved": "7%"}, "dielectric constant κ": {"bar": "missed, with an error in a change of 37% (45% among films), against a bar of 15% and 90% for predicting no change", "least_change_taken_as_resolved": "57%"}, "Tauc gap": {"bar": "missed, with an error in a change of 23%, against a bar of 9% and 39% for predicting no change", "least_change_taken_as_resolved": "26%"}, "mean bond length": {"bar": "missed, with an error in a change of 2.7% among films, against a bar of 2% and 22% for predicting no change", "least_change_taken_as_resolved": "4%"}, "mean coordination number": {"bar": "missed, with an error in a change of 13% (15% among films), against a bar of 10% and 69% for predicting no change", "least_change_taken_as_resolved": "17%"}}}, "atoms_in_the_cell": {"Al": 10, "Hf": 17, "O": 65, "Si": 8}, "density_g_per_cm3": 6.329, "youngs_modulus_gpa": 113.673, "mean_coordination": 5.286, "mean_bond_length_angstrom": 1.948, "formation_energy_ev_per_atom": -3.365, "static_dielectric_constant": 12.952, "refractive_index": 1.869, "tauc_gap_ev": 5.61, "bulk_modulus_gpa": 90.264, "shear_modulus_gpa": 44.056, "electronic_dielectric_constant": 3.412, "hse06_gap_between_levels_at_gamma_ev": 5.363, "failures": [], "structure_from_the_learned_potential": {"cubic_cell_side_angstrom": 10.609, "positions_angstrom": {"Al": [[4.419, 3.834, 9.618], [0.116, 6.507, 7.602], [10.36, 0.252, 0.535], [3.226, 6.494, 1.043], [9.041, 8.26, 10.039], [0.625, 9.603, 8.424], [6.749, 3.756, 2.48], [9.318, 5.288, 3.96], [10.204, 7.843, 5.237], [1.244, 6.918, 9.68]], "Hf": [[0.878, 2.88, 5.367], [8.119, 2.988, 5.113], [2.114, 5.832, 4.447], [8.324, 8.493, 2.753], [1.017, 3.331, 9.136], [6.455, 6.674, 0.808], [5.178, 9.634, 1.022], [4.73, 8.401, 3.722], [5.713, 2.09, 7.131], [2.561, 0.863, 0.194], [7.864, 4.257, 8.845], [4.934, 1.391, 3.441], [10.211, 0.374, 3.599], [6.249, 9.649, 8.531], [3.039, 3.664, 2.039], [6.949, 1.404, 10.572], [9.479, 3.125, 1.154]], "O": [[6.994, 9.364, 6.684], [7.64, 5.106, 4.876], [4.094, 5.044, 0.308], [9.145, 7.143, 4.007], [4.224, 8.671, 7.9], [1.08, 4.018, 1.106], [0.381, 5.694, 3.186], [9.529, 5.24, 1.105], [7.797, 8.124, 8.77], [5.995, 3.007, 9.434], [3.225, 7.456, 4.534], [2.082, 3.646, 3.909], [9.569, 3.546, 9.579], [5.424, 7.902, 9.862], [0.661, 6.587, 5.8], [8.289, 7.638, 0.899], [1.112, 2.699, 7.305], [6.91, 9.901, 10.469], [5.772, 10.176, 4.498], [4.742, 2.03, 5.374], [9.358, 7.887, 6.754], [6.931, 0.902, 8.531], [8.747, 3.819, 3.072], [6.763, 6.643, 6.905], [8.953, 5.706, 7.766], [4.939, 3.356, 2.565], [8.414, 9.917, 4.378], [1.387, 0.903, 4.68], [4.654, 0.41, 7.627], [4.198, 6.087, 8.037], [5.099, 5.176, 5.658], [2.598, 4.861, 6.151], [6.451, 8.586, 2.304], [0.696, 1.615, 10.193], [0.275, 10.322, 6.875], [3.121, 1.667, 1.986], [4.101, 10.053, 2.726], [1.221, 7.954, 8.133], [2.218, 10.415, 8.694], [7.447, 3.212, 0.921], [9.565, 9.815, 1.999], [6.238, 7.332, 4.501], [1.17, 5.368, 8.686], [10.012, 4.226, 5.282], [9.71, 1.767, 4.944], [10.487, 1.667, 2.204], [4.325, 3.65, 7.758], [7.304, 3.474, 7.033], [6.849, 2.385, 3.685], [2.978, 5.643, 2.589], [5.951, 0.855, 1.645], [6.896, 5.601, 9.829], [2.947, 2.886, 9.977], [2.797, 9.863, 6.13], [1.342, 6.622, 0.868], [7.28, 1.213, 5.926], [4.296, 10.604, 10.186], [1.369, 10.173, 0.941], [6.62, 5.502, 2.274], [8.861, 1.257, 0.325], [0.531, 9.203, 4.58], [4.441, 7.622, 1.661], [2.974, 7.345, 9.985], [10.112, 7.034, 9.52], [10.029, 9.711, 9.729]], "Si": [[4.02, 4.964, 6.85], [0.415, 5.47, 1.556], [7.129, 10.295, 5.389], [1.306, 10.211, 5.665], [6.446, 6.053, 5.42], [8.146, 7.142, 7.526], [3.376, 10.058, 7.627], [4.182, 7.411, 8.931]]}}, "structure_relaxed_by_dft": {"cubic_cell_side_angstrom": 10.623, "positions_angstrom": {"Al": [[4.425, 3.827, 9.633], [0.122, 6.514, 7.609], [10.372, 0.256, 0.544], [3.23, 6.499, 1.042], [9.05, 8.271, 10.059], [0.624, 9.617, 8.443], [6.751, 3.758, 2.486], [9.336, 5.294, 3.968], [10.219, 7.846, 5.238], [1.248, 6.932, 9.69]], "Hf": [[0.888, 2.888, 5.389], [8.13, 2.996, 5.116], [2.112, 5.831, 4.446], [8.338, 8.512, 2.756], [1.008, 3.34, 9.173], [6.466, 6.687, 0.815], [5.19, 9.645, 1.025], [4.739, 8.408, 3.719], [5.721, 2.095, 7.131], [2.563, 0.859, 0.192], [7.878, 4.263, 8.858], [4.939, 1.382, 3.428], [10.229, 0.385, 3.607], [6.261, 9.662, 8.54], [3.039, 3.664, 2.043], [6.959, 1.4, 10.583], [9.477, 3.126, 1.161]], "O": [[6.994, 9.382, 6.686], [7.654, 5.115, 4.888], [4.094, 5.054, 0.291], [9.164, 7.151, 4.003], [4.234, 8.701, 7.928], [1.083, 4.018, 1.09], [0.382, 5.697, 3.181], [9.534, 5.244, 1.102], [7.813, 8.141, 8.783], [6.005, 3.011, 9.456], [3.245, 7.442, 4.544], [2.074, 3.651, 3.904], [9.582, 3.557, 9.597], [5.437, 7.888, 9.874], [0.668, 6.593, 5.806], [8.308, 7.652, 0.911], [1.092, 2.708, 7.337], [6.921, 9.907, 10.482], [5.783, 10.19, 4.489], [4.754, 2.033, 5.37], [9.368, 7.894, 6.752], [6.932, 0.899, 8.539], [8.756, 3.829, 3.08], [6.776, 6.648, 6.92], [8.973, 5.714, 7.78], [4.948, 3.353, 2.55], [8.418, 9.948, 4.37], [1.39, 0.909, 4.704], [4.657, 0.428, 7.635], [4.18, 6.118, 8.014], [5.107, 5.181, 5.667], [2.595, 4.833, 6.144], [6.459, 8.593, 2.297], [0.696, 1.615, 10.219], [0.274, 10.333, 6.893], [3.128, 1.666, 1.989], [4.107, 10.063, 2.721], [1.225, 7.966, 8.142], [2.218, 10.433, 8.714], [7.446, 3.203, 0.931], [9.578, 9.839, 2.005], [6.251, 7.349, 4.511], [1.175, 5.374, 8.699], [10.036, 4.24, 5.29], [9.73, 1.785, 4.942], [10.489, 1.68, 2.207], [4.344, 3.667, 7.774], [7.319, 3.481, 7.047], [6.855, 2.394, 3.691], [2.969, 5.643, 2.582], [5.971, 0.845, 1.651], [6.919, 5.612, 9.848], [2.955, 2.881, 9.997], [2.798, 9.87, 6.147], [1.346, 6.619, 0.859], [7.289, 1.223, 5.93], [4.307, 10.618, 10.196], [1.369, 10.183, 0.95], [6.618, 5.503, 2.278], [8.875, 1.26, 0.322], [0.527, 9.213, 4.595], [4.443, 7.627, 1.671], [2.98, 7.354, 9.999], [10.126, 7.048, 9.533], [10.043, 9.72, 9.751]], "Si": [[4.016, 4.968, 6.853], [0.412, 5.472, 1.549], [7.137, 10.317, 5.39], [1.303, 10.221, 5.679], [6.454, 6.063, 5.43], [8.161, 7.153, 7.54], [3.382, 10.085, 7.646], [4.187, 7.422, 8.939]]}}, "run_times": ["melt and quench on the learned potential PET-MAD-S 1.6 (with VASP's single points, to correct its pressure), 6 runs (100 to 103 atoms): 4,401 to 7,474 s each on 4 vCPUs (AMD EPYC, Intel Xeon).", "r²SCAN+rVV10 relaxation in VASP, 6 runs (100 to 103 atoms): 215 to 865 s each on 16 vCPUs (AMD EPYC, Intel Xeon).", "r²SCAN response to a field in VASP, 4 runs (100 to 103 atoms): 616 to 1,407 s each on 16 vCPUs (Intel Xeon).", "r²SCAN+rVV10 force constants in VASP, 4 runs (100 to 103 atoms): 486 to 785 s each on 16 vCPUs (AMD EPYC, Intel Xeon).", "r²SCAN+rVV10 elastic constants in VASP, 6 runs (100 to 103 atoms): 733 to 3,437 s each on 16 vCPUs (AMD EPYC).", "HSE06 levels in VASP, 4 runs (100 to 103 atoms): 182 to 213 s each on 16 vCPUs (AMD EPYC, Intel Xeon).", "r²SCAN optical spectrum in VASP, 4 runs (100 to 103 atoms): 485 to 897 s each on 16 vCPUs (AMD EPYC, Intel Xeon)."]}